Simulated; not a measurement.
{"formula": "C16H15Cl2NO2S", "space_group": "P-1", "property": "relaxed structure and formation energy", "method": {"name": "r²SCAN+rVV10", "program": "dft", "known_error": "On molecular and organic crystals with hydrogen in our tests, none with a Hubbard U, it put 14 formation energies 0.1 eV per atom below their measured enthalpies, and made volumes 5% too small, on average. Its competing phases and elements may have used any of our builds. Put on one zero, their energies agreed within 0.13 meV per atom in nine of ten, but about one magnetic run in fifty ended in another state."}, "notes": ["The hull is built from a list of measured and predicted phases of these elements, in the same method. Most of those were relaxed by a learned potential and then loosely by DFT, which in a few left the potential's cell as it was.", "The formation energy leaves out zero-point energy, which matters with so much hydrogen.", "The cohesive energy is relative to free atoms, and not to free molecules.", "An organic compound can lie far above the hull and still keep, since its bonds change only over high barriers.", "The groups are judged by their atoms' distances, and leave out bonds to metals.", "A label such as C1 counts that element's sites, in the structure's order.", "The formation energy is relative to graphite, H₂ molecules, O₂ molecules, N₂ molecules, orthorhombic S₈ and Cl₂ molecules.", "Our list of phases has no other structure of this formula, so none was compared.", "In a crystal of molecules, the gap in r²SCAN+rVV10 was typically 35 to 45% narrower than by G₀W₀ in our tests."], "structure": {"cell": {"a": 8.212, "b": 9.001, "c": 10.551, "alpha": 92.44, "beta": 100.12, "gamma": 92.24}, "sites": [["C", "2i", 0.0398, 0.4113, 0.3381], ["C", "2i", 0.1235, 0.6146, 0.6742], ["C", "2i", 0.1333, 0.9209, 0.1875], ["C", "2i", 0.1724, 0.1331, 0.5953], ["C", "2i", 0.2067, 0.2623, 0.6742], ["C", "2i", 0.2538, 0.1506, 0.1055], ["C", "2i", 0.2682, 0.1001, 0.5024], ["C", "2i", 0.2783, 0.0136, 0.1619], ["C", "2i", 0.3379, 0.3598, 0.6603], ["C", "2i", 0.3859, 0.4968, 0.7474], ["C", "2i", 0.3859, 0.2386, 0.081], ["C", "2i", 0.3991, 0.1969, 0.4879], ["C", "2i", 0.4263, 0.9474, 0.8301], ["C", "2i", 0.4335, 0.326, 0.5667], ["C", "2i", 0.4396, 0.9654, 0.1924], ["C", "2i", 0.4541, 0.8109, 0.8853], ["H", "2i", 0.037, 0.9916, 0.2115], ["H", "2i", 0.0708, 0.0572, 0.6066], ["H", "2i", 0.0794, 0.8522, 0.1014], ["H", "2i", 0.1254, 0.3745, 0.4194], ["H", "2i", 0.1315, 0.288, 0.7465], ["H", "2i", 0.1296, 0.1898, 0.0827], ["H", "2i", 0.1694, 0.8454, 0.2647], ["H", "2i", 0.2416, -0.0009, 0.4416], ["H", "2i", 0.3016, 0.985, 0.8063], ["H", "2i", 0.365, 0.3448, 0.0378], ["H", "2i", 0.4562, 0.466, 0.8395], ["H", "2i", 0.4738, 0.1714, 0.4154], ["H", "2i", 0.4664, 0.5717, 0.7038], ["H", "2i", 0.461, 0.8586, 0.2348], ["H", "2i", 0.463, 0.5993, 0.4429], ["O", "2i", 0.1407, 0.7852, 0.8999], ["O", "2i", 0.3343, 0.6077, 0.0153], ["N", "2i", 0.2416, 0.5754, 0.7768], ["S", "2i", 0.2837, 0.6974, 0.9069], ["Cl", "2i", 0.1289, 0.5021, 0.2266], ["Cl", "2i", 0.1956, 0.709, 0.5506]], "relaxed_in": "r²SCAN+rVV10", "before_relaxation": {"source": "a measured one from the Crystallography Open Database", "space_group": "P-1", "cell": {"a": 8.251, "b": 9.187, "c": 10.781, "alpha": 92.89, "beta": 100.08, "gamma": 91.74}, "sites": [["C", "2i", 0.0353, 0.4132, 0.3389], ["C", "2i", 0.1255, 0.6132, 0.6761], ["C", "2i", 0.1413, 0.9305, 0.1817], ["C", "2i", 0.173, 0.136, 0.6023], ["C", "2i", 0.2073, 0.2618, 0.6793], ["C", "2i", 0.2605, 0.1563, 0.1033], ["C", "2i", 0.2651, 0.1039, 0.5098], ["C", "2i", 0.2852, 0.0224, 0.1574], ["C", "2i", 0.3358, 0.3582, 0.6642], ["C", "2i", 0.3859, 0.4921, 0.7504], ["C", "2i", 0.3903, 0.2433, 0.0811], ["C", "2i", 0.392, 0.198, 0.4934], ["C", "2i", 0.4215, 0.937, 0.8317], ["C", "2i", 0.4278, 0.3242, 0.5703], ["C", "2i", 0.4464, 0.977, 0.1887], ["C", "2i", 0.4499, 0.8037, 0.8851], ["H", "2i", 0.0629, 0.9897, 0.2112], ["H", "2i", 0.0854, 0.072, 0.6149], ["H", "2i", 0.0902, 0.8754, 0.1074], ["H", "2i", 0.1065, 0.3833, 0.4105], ["H", "2i", 0.1456, 0.2821, 0.7443], ["H", "2i", 0.1538, 0.1893, 0.0808], ["H", "2i", 0.1774, 0.8635, 0.2461], ["H", "2i", 0.2405, 0.0176, 0.4573], ["H", "2i", 0.3135, 0.9691, 0.8115], ["H", "2i", 0.3723, 0.3305, 0.043], ["H", "2i", 0.4462, 0.4633, 0.8319], ["H", "2i", 0.4546, 0.1754, 0.4303], ["H", "2i", 0.4577, 0.5573, 0.7118], ["H", "2i", 0.4642, 0.8866, 0.2232], ["H", "2i", 0.4858, 0.6128, 0.4397], ["O", "2i", 0.1389, 0.7767, 0.9003], ["O", "2i", 0.3333, 0.6047, 0.0111], ["N", "2i", 0.2414, 0.573, 0.7791], ["S", "2i", 0.2813, 0.6912, 0.9056], ["Cl", "2i", 0.1262, 0.5037, 0.232], ["Cl", "2i", 0.2005, 0.7066, 0.5584]]}}, "values": {"formation_energy_eV_per_atom": -0.119, "energy_above_hull_meV_per_atom": 267, "cohesive_energy_eV_per_atom": 4.84, "band_gap_eV": 3.89, "gap_is_direct": false, "least_direct_gap_eV": 3.92, "density_g_per_cm3": 1.54, "volume_Å3_per_atom": 10.35, "magnetic_order": "none", "covalent_groups_of_non_metals_per_formula_unit": {"C16H15Cl2NO2S": 1}, "dimensions_of_bonding": 0, "is_polar": false, "nearest_neighbours_Å": {"C–H": 1.08, "C–C": 1.33, "C–N": 1.39, "O–S": 1.43, "C–Cl": 1.71}, "neighbours": {"C1": "1 H at 1.08 Å, 1 C at 1.33 Å and 1 Cl at 1.71 Å (C–C–Cl 123°)", "C2": "1 C at 1.33 Å, 1 N at 1.39 Å (C–C–N 126°) and 1 Cl at 1.76 Å", "C3": "3 H at 1.09 Å and 1 C at 1.50 Å", "C4, C5, C6, C7, C11, C12, C13, C14 and C15": "1 H at 1.08 to 1.09 Å and 2 C at 1.39 to 1.40 Å (C–C–C 119 to 121°)", "C8 and C9": "3 C at 1.39 to 1.50 Å", "C10": "2 H at 1.09 and 1.10 Å (107° apart), 1 N at 1.48 Å and 1 C at 1.50 Å (N–C–C 113°)", "C16": "2 C at 1.39 Å (121° apart) and 1 S at 1.75 Å", "H1, H2, H3, H4, H5, H6, H7, H8, H9, H10, H11, H12, H13, H14 and H15": "1 C at 1.08 to 1.10 Å", "O1 and O2": "1 S at 1.43 to 1.44 Å", "N": "2 C at 1.39 and 1.48 Å (118° apart) and 1 S at 1.70 Å", "S": "2 O at 1.43 and 1.44 Å (121° apart), 1 N at 1.70 Å and 1 C at 1.75 Å", "Cl1 and Cl2": "1 C at 1.71 to 1.76 Å"}, "lowest_mixture_of_other_formulas": [{"formula": "C", "share_of_atoms": 0.392}, {"formula": "CH4", "space_group": "I-43m", "share_of_atoms": 0.203, "formation_energy_eV_per_atom": -0.258, "structure_is_from": "the Materials Project"}, {"formula": "NH4Cl", "space_group": "P-43m", "share_of_atoms": 0.162, "formation_energy_eV_per_atom": -0.706, "structure_is_from": "the Materials Project"}, {"formula": "(H3O)Cl·2H2O", "space_group": "Cc", "share_of_atoms": 0.149, "formation_energy_eV_per_atom": -1.036, "structure_is_from": "the Materials Project"}, {"formula": "(H3O)Cl", "space_group": "R3m", "share_of_atoms": 0.068, "formation_energy_eV_per_atom": -0.969, "structure_is_from": "the Materials Project"}, {"formula": "S", "share_of_atoms": 0.027}], "energy_above_that_mixture_meV_per_atom": 267}, "measured": ["Measured at 150 K: a = 8.251 Å, b = 9.187 Å, c = 10.781 Å, α = 92.89°, β = 100.08° and γ = 91.74° (Chem.Commun., 2015; COD 7116513). The relaxed volume is 4.6% smaller. In the measured cell, the relaxed fractional coordinates put every atom but H within 0.14 Å of its measured place, and every H within 0.30 Å. A measured place of H is often rough, above all where it was found with X-rays, which hardly see H and put it too near the atom that it is bonded to."], "notes_on_the_results": {"notes": ["DFT reaches this structure both by itself and after a learned potential has taken the relaxation's first steps. No distortion of lower symmetry was looked for, except any that an order of spins or orbitals brings, so the crystal may be unstable against one.", "The strongest bonds, judged by their lengths, form separate C₁₆H₁₅O₂NSCl₂ groups, and the shortest contact between those is H–O at 2.24 Å. Between atoms other than H it is O–Cl at 3.18 Å.", "No moments survive from a start with parallel spins.", "The band gap is indirect, from the zone-boundary point k = (−0.5, 0.5, 0.5) to the zone-boundary point k = (0, 0.5, −0.5). The least direct gap lies at a point near k = (0.04, −0.39, 0.28). Here k is in the reciprocal axes of the conventional cell."]}, "run_times": {"relaxation_and_ground_state": ["The learned potential PET-MAD, first guess at the structure, which DFT may not use (74 atoms): 30 s on 4 vCPUs (Intel Xeon).", "r²SCAN+rVV10 single point, 2 runs (74 atoms, spin-polarised): 12 s (12 k-points) and 21 s (18 k-points) on 16 vCPUs (AMD EPYC).", "r²SCAN+rVV10 relaxation, 4 runs (74 atoms): from 21 s (12 k-points, 6 steps) to 76 s (12 k-points, 13 steps) on 16 vCPUs, summing to 3.0 min.", "r²SCAN+rVV10 single point with band energies, 2 runs (74 atoms, 18 k-points): 39 s (bands at 63 k-points) and 47 s (bands at 83 k-points) on 16 vCPUs (AMD EPYC).", "Together these used 82 vCPU-minutes."]}}